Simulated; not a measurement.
{"formula": "DyNiSb", "space_group": "F-43m", "property": "Seebeck coefficient against doping and temperature", "of": {"carriers": "holes"}, "method": {"name": "Boltzmann equation at a constant relaxation time, on r²SCAN's bands with spin–orbit coupling", "program": "VASP 6.6.1 and BoltzTraP2 26.3.1", "known_error": "In our tests on 18 doped crystals with gaps under 1 eV in r²SCAN, it missed 76 measured coefficients by 24 μV/K in the median, and nine in ten by under 100."}, "notes": ["The bands are VASP's, with its own PAW files, since our DFT code can't give spin–orbit coupling with the PAW files that we made to hold 4f in the core. So their gap without the coupling can differ from the ground state's.", "BoltzTraP2 interpolated the bands from 197 k-points that symmetry leaves distinct, and misses further points near the edges by about 2 meV.", "In an intermetallic compound of a transition metal, HSE06 can make the gap far too wide.", "The undoped values hang on the gap, and the coefficient above all on the assumption that electrons and holes have the same relaxation time. At 300 K they hold only for a perfect crystal, since a real one's defects can outnumber so few carriers.", "Each mass is that of one parabolic band with as many holes and the same conductivity or Seebeck coefficient. Those are of the holes alone, and count the undoped crystal's own among them.", "While one sign of carrier conducts, the coefficient depends on how the relaxation time changes with energy, and not on its length. The second set of values has scattering in proportion to the density of states, which in doped crystals missed measurements by more, nearly always falling short, and sometimes had the wrong sign.", "The highest power factor is sought among the dopings of 10¹⁷ to 10²¹ per cm³ that give the coefficient the carriers' own sign, and leave the Fermi level within 0.5 eV of the gap.", "Doping only moves the Fermi level in the static crystal's bands, which is crude at 10²¹ per cm³. Phonon drag and polarons are left out, and whether the crystal can be so doped or so heated isn't calculated.", "The remaining notes are on the crystal's structure and ground state.", "Dy is calculated as trivalent, with its 4f electrons held in the core, so their moment and levels are left out. Its PAW file is pslibrary's, regenerated with an added f projector that was set by agreement with VASP.", "The ground state's values with spin–orbit coupling are our DFT code's without it, plus the changes that VASP finds in r²SCAN, since our DFT code can't add it with our PAW files that hold 4f electrons in the core."], "caution": "Some of these results are doubtful; see the notes after them.", "structure": {"cell": {"a": 6.309}, "sites": [["Dy", "4a", 0, 0, 0], ["Ni", "4c", 0.25, 0.25, 0.25], ["Sb", "4b", 0.5, 0.5, 0.5]], "relaxed_in": "r²SCAN", "starting_structure": "a measured one from the Crystallography Open Database"}, "values": {"net_doping_per_cm3": [1e+18, 1e+19, 1e+20, 1e+21], "seebeck_coefficient_microvolt_per_K": {"300 K": [478, 285, 121, 33], "600 K": [141, 338, 197, 65], "900 K": [34, 114, 232, 98]}, "seebeck_coefficient_with_scattering_by_density_of_states_microvolt_per_K": {"300 K": [405, 218, 76, 8], "600 K": [306, 300, 137, 18], "900 K": [176, 205, 175, 33]}, "conductivity_over_relaxation_time_1e18_per_ohm_m_s": {"300 K": [0.069, 0.69, 6.8, 54], "600 K": [0.3, 0.72, 6.4, 52], "900 K": [1.8, 2.0, 6.2, 48]}, "undoped_seebeck_coefficient_microvolt_per_K": {"300 K": 143, "600 K": 60, "900 K": 25}, "undoped_seebeck_coefficient_with_scattering_by_density_of_states_microvolt_per_K": {"300 K": 575, "600 K": 280, "900 K": 172}, "undoped_conductivity_over_relaxation_time_1e18_per_ohm_m_s": {"300 K": 0.002, "600 K": 0.28, "900 K": 1.8}, "undoped_carriers_of_each_sign_per_cm3": {"300 K": 1.8e+16, "600 K": 2.6e+18, "900 K": 1.7e+19}, "fermi_level_below_the_valence_band_top_eV": {"300 K": [-0.07, -0.01, 0.08, 0.33], "600 K": [-0.15, -0.08, 0.05, 0.32], "900 K": [-0.15, -0.12, 0.0, 0.29]}, "conductivity_mass_in_electron_masses": {"300 K": [0.41, 0.41, 0.42, 0.52], "600 K": [0.43, 0.43, 0.44, 0.55], "900 K": [0.46, 0.46, 0.47, 0.59]}, "seebeck_mass_in_electron_masses": {"300 K": [0.89, 0.9, 0.98, 1.1], "600 K": [0.98, 0.98, 1.0, 1.1], "900 K": [1.0, 1.0, 1.1, 1.2]}, "highest_power_factor_over_relaxation_time_1e10_W_per_m_K2_s": {"300 K": 9.9, "600 K": 28, "900 K": 49}, "doping_at_that_power_factor_per_cm3": {"300 K": 1e+20, "600 K": 3e+20, "900 K": 5e+20}, "seebeck_coefficient_at_that_power_factor_microvolt_per_K": {"300 K": 118, "600 K": 132, "900 K": 137}, "gap_of_these_bands_eV": 0.4}, "ground_state": {"method": "r²SCAN", "program": "our DFT code", "energy_above_hull_meV_per_atom": 0, "magnetic_order_without_4f_moments": "none"}, "notes_on_the_results": {"notes": ["The undoped crystal's own electrons and holes change the coefficient by 10 μV/K or more up to 10¹⁹ per cm³ at 600 K and up to 10²⁰ at 900 K, and the second set's often at heavier doping and lower temperature too. Those values hang on the gap, and on giving electrons and holes the same relaxation time. In our DFT code and without spin–orbit coupling, HSE06 gives these bands a gap of 0.45 eV.", "The bands have a gap of 0.40 eV, against a gap of 0.42 eV without spin–orbit coupling. The 4f electrons of Dy are held in the core. That leaves out their moments, which would scatter the carriers, and their levels, which may lie in the gap and trap them.", "Within 0.3 eV of their top, the valence bands have maxima at Γ (one valley, shared by 2 bands) and at Γ (one valley, 0.08 eV lower).", "The remaining notes are on the crystal's structure and ground state.", "Learned potentials relaxed some other structures of this formula and put them higher, and DFT didn't calculate them, so one may still be lower.", "Without spin–orbit coupling, a narrow gap in r²SCAN of a compound of Sb, Te, Hg or Tl can be too wide as well as too narrow."]}, "run_times": {"this_property": ["VASP, r²SCAN single point, 2 runs (3 atoms): 29 s (4×4×4 k-mesh, light settings) and 47 s (7×7×7 k-mesh) on 4 vCPUs (AMD EPYC).", "VASP, r²SCAN single point with band energies (3 atoms, 7×7×7 k-mesh, bands at 99 k-points): 2.2 min on 4 vCPUs (AMD EPYC).", "VASP, r²SCAN+SOC single point with band energies, 4 runs (3 atoms, 7×7×7 k-mesh): from 9.4 min (bands at 15 k-points) to 20 min (bands at 95 k-points) on 4 vCPUs (AMD EPYC), summing to 61 min.", "BoltzTraP2, band interpolation and Boltzmann transport (3 atoms, 12 bands, 197 irreducible k-points): 23 s on 4 vCPUs (AMD EPYC).", "BoltzTraP2, band interpolation and search for valleys (3 atoms, 12 bands, 197 irreducible k-points): 27 s on 4 vCPUs (AMD EPYC).", "Together these used 4.3 vCPU-hours."]}}